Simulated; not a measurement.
{"formula": "Ba4TaP4", "space_group": "P4_2/nmc", "property": "a calculation that gave no result", "of": {"calculation": "magnetocrystalline anisotropy", "settings": {"functional": "r2SCAN", "self-consistent": false}}, "method": {"name": "magnetocrystalline anisotropy, for the crystal as relaxed in r²SCAN+rVV10", "program": "dft"}, "notes": ["The remaining notes are on the crystal's structure and ground state.", "r²SCAN+rVV10 can give a metal moments that are too large, or that the real one lacks, and can choose the wrong order."], "structure": {"origin_choice": 2, "cell": {"a": 9.214, "c": 6.798}, "sites": [["Ba", "8g", 0.25, 0.0307, 0.5772], ["Ta", "2a", 0.75, 0.25, 0.75], ["P", "8g", 0.25, 0.5338, 0.0535]], "relaxed_in": "r²SCAN+rVV10", "starting_structure": "a calculated one from the Alexandria database"}, "ground_state": {"method": "r²SCAN+rVV10", "program": "dft", "energy_above_hull_meV_per_atom": 70, "magnetic_order": "ferromagnetic"}, "notes_on_the_results": {"notes": ["The anisotropy is not settled, since the spins' response to spin–orbit coupling could not be solved."]}, "run_times": {"this_calculation": ["r²SCAN single point with force-theorem magnetic anisotropy, stopped by an error (18 atoms, 64 k-points, spin-polarised): 87 s on 16 vCPUs (AMD EPYC)."]}}